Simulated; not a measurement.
{"formula": "BaHgGeSe4", "space_group": "Ama2", "property": "orbital make-up of the electronic states", "method": {"name": "r²SCAN+rVV10, with Löwdin's projections of the states", "program": "our DFT code", "known_error": "In our tests on 61 crystals, our DFT code and VASP agreed within 0.05 eV on a centre and 1 point on a share nine times in ten, but another choice of orbitals often changes a share by 10 to 60% of itself, and typically moves a centre by 0.1 eV, or by 0.3 for an early metal's d and 0.7 for a metal's p."}, "notes": ["Our DFT code projects the states on free atoms' orbitals, made orthogonal by Löwdin's method, and our own script averages over energy, so counts and shares are approximate.", "A shell's centre is the mean energy of the middle 80% of its filled states, over all its element's atoms, and its marks are the means around their 10% and 90% points. Its count includes its share of the bonds, so a formally empty shell has one too.", "Energies are from the valence-band top, and states are counted down to −17 eV. A shell may have gaps between its marks, so its centre is a mean and needn't be a level. Weight in a distant band can pull a mark far out, and the centre too.", "The shares of the highest filled and the lowest empty state are means over any states that are degenerate with them. Those within 0.3 eV can differ, since a flatter band nearby can outweigh that state.", "The rest of the states lies in shells that aren't named, such as most elements' outer s, or in no orbital, as between the atoms. Most metals' empty p shells aren't projected on, so their neighbours' counts and shares take in part of that weight.", "The empty d shell of Ba is projected on for the shares, and not for the counts.", "The d shell of Ba is wide enough to take in part of the neighbours' states, so its weight in the filled states can be too high.", "These states are calculated without spin–orbit coupling, which would split Ba 5p, Hg 5d and Se 4p.", "The remaining notes are on the crystal's structure and ground state.", "The gap in r²SCAN+rVV10 is typically 20 to 30% too narrow, by our tests."], "values": {"filled_shells": {"Ba 5p": {"electrons_per_atom": 6.0, "centre_eV": -12.33, "lower_mark_eV": -13.0, "upper_mark_eV": -11.8}, "Hg 5d": {"electrons_per_atom": 10.0, "centre_eV": -6.28, "lower_mark_eV": -6.7, "upper_mark_eV": -5.4}, "Ge 4s": {"electrons_per_atom": 1.3, "centre_eV": -9.48, "lower_mark_eV": -13.9, "upper_mark_eV": -6.5}, "Ge 4p": {"electrons_per_atom": 2.3, "centre_eV": null, "lower_mark_eV": null, "upper_mark_eV": -2.6}, "Se 4p": {"electrons_per_atom": 4.8, "centre_eV": -1.95, "lower_mark_eV": -5.1, "upper_mark_eV": -0.5}}, "shares_within_0.3_eV_of_the_valence_band_top_percent": {"Se 4p": 90, "Hg 5d": 5, "Ba 5d": 2, "Ge 4p": 1, "the rest": 3}, "shares_within_0.3_eV_of_the_conduction_band_bottom_percent": {"Se 4p": 41, "Ge 4s": 24, "Ba 5d": 17, "Ge 4p": 1, "the rest": 17}, "shares_of_the_highest_filled_state_percent": {"Se 4p": 91, "Hg 5d": 5, "Ba 5d": 1, "Ge 4p": 1, "the rest": 2}, "shares_of_the_lowest_empty_state_percent": {"Se 4p": 39, "Ge 4s": 26, "Ba 5d": 19, "the rest": 15}}, "structure": {"cell": {"a": 11.247, "b": 11.048, "c": 6.732}, "sites": [["Ba", "4a", 0, 0, 0], ["Hg", "4b", 0.25, 0.1703, 0.4333], ["Ge", "4b", 0.25, 0.2837, 0.9789], ["Se", "4b", 0.25, 0.0985, 0.7939], ["Se", "4b", 0.25, 0.4383, 0.745], ["Se", "8c", 0.0826, 0.2721, 0.1927]], "relaxed_in": "r²SCAN+rVV10", "starting_structure": "a measured one from the Crystallography Open Database"}, "ground_state": {"method": "r²SCAN+rVV10", "program": "our DFT code", "energy_above_hull_meV_per_atom": 0, "magnetic_order": "none"}, "notes_on_the_results": {"notes": ["Part of Ge 4p lies far down, among the s bands, which pull its lower mark down to −12.7 eV, and can pull its centre too, which comes out at −5.58 eV, so neither is given as a value.", "The highest energy at which Ba 5p holds most of the states is −11.60 eV, and the next band begins 3.90 eV above that."]}, "run_times": {"this_property": ["Our DFT code, r²SCAN+rVV10 single point with density of states, 2 runs (14 atoms, 75 k-points, 500-point k-mesh for the density of states): 57 to 75 s each on 16 vCPUs (AMD EPYC).", "Of these, the runs added for the analysis of the shells (methods run: r²SCAN+rVV10) used 20 vCPU-minutes.", "Of these, the runs added for the analysis of the band edges (methods run: r²SCAN+rVV10) used 15 vCPU-minutes.", "A calculation may also rest on runs that weren't added for it."]}}